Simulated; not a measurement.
{"formula": "Fe2CoAlC", "space_group": "P4/mmm", "property": "Bader charges", "method": {"name": "r²SCAN, with Bader's analysis of the density", "program": "our DFT code", "known_error": "In our tests on over 100 crystals, our DFT code's and VASP's mean charges of an element differed by 0.01 e in the median, and by about 0.3 e at most, in perchlorates, where our DFT code's match a calculation with all the electrons."}, "notes": ["A Bader charge is not an oxidation state: in a salt it's usually smaller, and in an alloy it also counts how the atoms share the space.", "Our own script averages the atoms' charges, and gives any maximum of the density on a bond between two like atoms of a non-metal or metalloid to those atoms.", "Electrons between the atoms, as in an electride, count as an atom's unless the density has a maximum there.", "The remaining notes are on the crystal's structure and ground state.", "r²SCAN puts the magnetic metals Cr, Fe and Co too low in energy beside many of their compounds, so one that has been made can seem unstable, most of all where that element is among its competing phases.", "r²SCAN can give a metal moments that are too large, or that the real one lacks, and can choose the wrong order."], "caution": "The crystal's structure or ground state is in some doubt; see the notes after the results.", "structure": {"cell": {"a": 3.789, "c": 3.77}, "sites": [["Fe", "2e", 0, 0.5, 0.5], ["Co", "1a", 0, 0, 0], ["Al", "1c", 0.5, 0.5, 0], ["C", "1b", 0, 0, 0.5]], "relaxed_in": "r²SCAN", "starting_structure": "a calculated one from the Alexandria database"}, "values": {"mean_charges_e": {"Fe": 0.07, "Co": -0.13, "Al": 1.34, "C": -1.35}, "mean_basin_volumes_Å3": {"Fe": 12.2, "Co": 12.4, "Al": 8.8, "C": 8.4}}, "ground_state": {"method": "r²SCAN", "program": "our DFT code", "energy_above_hull_meV_per_atom": 200, "magnetic_order": "antiferromagnetic"}, "notes_on_the_results": {"notes": ["The remaining notes are on the crystal's structure and ground state.", "In its magnetic order, a distortion strains the crystal by up to 2.5%, which is averaged out in the structure that is given."]}, "run_times": {"this_property": ["Our DFT code, r²SCAN single point with Bader charges (10 atoms, 800 k-points, spin-polarised): 63 s on 16 vCPUs (AMD EPYC)."]}}